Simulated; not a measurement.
{"formula": "CdSbP", "space_group": "C2", "property": "spontaneous polarisation and its reversal", "method": {"name": "r²SCAN+rVV10, with a search for a non-polar structure from which the Berry phase could be followed, at 0 K", "program": "The DFT code, with our own scripts for that search", "known_error": "In our tests on eight crystals a second program repeated the reference's energy within about 4 meV per atom, but those references all had sound paths to their crystals, and lay less than 200 meV per atom above them."}, "notes": ["The reference was relaxed with its symmetry held, and is given with its own axes, origin and order of sites.", "The search went on to far references, which take a large shear, or a shift of over 1.2 Å for some atom or 0.56 Å as a root mean square.", "Of five far references that were found, DFT was given only the two that a learned potential, PET-OMat, chose after relaxing each itself. No value here is the potential's.", "The values leave out spin–orbit coupling."], "caution": "Some of these results are doubtful; see the notes after them.", "values": {"spontaneous_polarisation_μC_per_cm2": null, "switching_barrier_upper_bound_meV_per_atom": null, "polar_well_depth_upper_bound_meV_per_atom": null, "ideal_switching_field_upper_bound_MV_per_cm": null, "reference_energy_above_the_crystal_meV_per_atom": 291, "reference_structure": {"space_group": "C2/c", "cell": {"a": 5.106, "b": 10.442, "c": 5.917, "beta": 113.74}, "sites": [["Cd", "4e", 0, 0.4052, 0.25], ["Sb", "4c", 0.25, 0.25, 0], ["P", "4a", 0, 0, 0]]}}, "structure": {"cell": {"a": 4.75, "b": 11.494, "c": 6.212, "beta": 111.72}, "sites": [["Cd", "2a", 0, 0, 0], ["Cd", "2b", 0, 0.3053, 0.5], ["Sb", "4c", 0.0273, 0.6653, 0.7815], ["P", "4c", 0.1934, 0.358, 0.1681]], "relaxed_in": "r²SCAN+rVV10", "starting_structure": "a calculated one from the Alexandria database"}, "ground_state": {"method": "r²SCAN+rVV10", "program": "dft", "energy_above_hull_meV_per_atom": 64, "magnetic_order": "none"}, "notes_on_the_results": {"notes": ["No polarisation or barrier is given. The reference is a non-polar structure halfway to the reversed crystal, but it has no gap, or one under 0.15 eV, in r²SCAN+rVV10 (whose gaps are usually too narrow). Each atom is taken straight to a nearby place of its kind in the reversed copy, so routes on which a group turns far, and most on which layers slide, aren't tried.", "With no path to it, a reference this high says little of how firmly the crystal is polar, and no depth is given for the polar well.", "A far one, in space group P-1, lies 176 meV per atom above the crystal. It gives no polarisation, since it has no gap, or one under 0.15 eV, in r²SCAN+rVV10 (whose gaps are usually too narrow).", "A far one, in space group F222, lies 506 meV per atom above the crystal. It gives no polarisation, since it has no gap, or one under 0.15 eV, in r²SCAN+rVV10 (whose gaps are usually too narrow).", "The remaining notes are on the crystal's structure and ground state.", "In r²SCAN+rVV10, a gap as narrow as this crystal's is often half the real one, or less."]}, "run_times": {"this_property": ["r²SCAN+rVV10 relaxation, 7 runs (6 atoms): from 5 s (120 k-points, 2 steps) to 25 s (648 k-points, 8 steps) on 16 vCPUs (AMD EPYC), summing to 95 s.", "r²SCAN+rVV10 relaxation (6 atoms, 160 k-points, 9 steps): 34 s on 4 vCPUs (AMD EPYC).", "r²SCAN+rVV10 single point, 2 runs (6 atoms): 7 s (245 k-points) and 11 s (640 k-points) on 16 vCPUs (AMD EPYC).", "r²SCAN+rVV10 single point (6 atoms, 648 k-points): 26 s on 4 vCPUs (AMD EPYC).", "The learned potential PET-OMat, screening of polarisation-switching paths (6 atoms, 5 paths): 24 s on 4 vCPUs (AMD EPYC).", "r²SCAN+rVV10 single point with band energies (6 atoms, 150 k-points, bands at 395 k-points): 9 s on 16 vCPUs (AMD EPYC).", "r²SCAN+rVV10 single point with band energies, 2 runs (6 atoms, 150 k-points): 10 s (bands at 15 k-points) and 13 s (bands at 22 k-points) on 4 vCPUs (AMD EPYC).", "Together these used 40 vCPU-minutes."]}}